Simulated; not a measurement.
{"formula": "Cs3FeS3", "space_group": "Cmce", "property": "band gap", "method": {"name": "HSE06, without phonons or spin–orbit coupling", "program": "dft", "known_error": "In our tests on 44 magnetic insulators of 3d metals, HSE06 missed the measured gap, mostly an edge of absorption, by 0.7 eV on average, and was usually too wide."}, "notes": ["Whether the gap is direct is judged in the zone of the magnetic cell, which is twice as large as the crystal's primitive cell and folds its bands.", "HSE06 can open a false gap in a magnetic chalcogenide, pnictide or intermetallic compound of V, Cr, Fe, Co or Ni that is really a metal, or make a real gap far too wide: in one of our tests three times the measured one.", "Excitations within a partly filled d shell can absorb light far below this gap.", "The remaining notes are on the crystal's structure and ground state.", "r²SCAN+rVV10 can choose the wrong magnetic order, or give one to a crystal that really has none."], "structure": {"cell": {"a": 19.239, "b": 7.23, "c": 13.375}, "sites": [["Cs", "8f", 0, 0.1191, 0.1907], ["Cs", "16g", 0.1775, 0.1429, 0.8756], ["Fe", "8d", 0.4239, 0, 0], ["S", "8f", 0, 0.2177, 0.4422], ["S", "16g", 0.1422, 0.1249, 0.6216]], "relaxed_in": "r²SCAN+rVV10", "starting_structure": "a calculated one from the Materials Project"}, "values": {"band_gap_eV": 2.82, "gap_type": "direct", "least_direct_gap_eV": 2.82}, "ground_state": {"method": "r²SCAN+rVV10", "program": "dft", "energy_above_hull_meV_per_atom": 0, "band_gap_eV": 1.64, "magnetic_order": "antiferromagnetic"}, "run_times": {"this_property": ["HSE06 single point with band energies (56 atoms, 4 k-points, bands at 1 k-point, spin-polarised): 2.2 min on 32 vCPUs (AMD EPYC)."]}}